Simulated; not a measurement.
{"formula": "Rb2PuO5", "space_group": "P4/mmm", "property": "band gap", "method": {"name": "HSE06, without phonons or spin–orbit coupling", "program": "dft", "known_error": "We have no test on such magnets, and in our tests on four magnetic dioxides of actinides HSE06 missed the measured gap by 0.3 eV on average."}, "notes": ["The least direct gap is taken within one spin.", "HSE06 with spin–orbit coupling isn't set up here for magnets.", "Spin–orbit coupling, which is left out, splits a partly filled f shell, and may change this gap markedly.", "The remaining notes are on the crystal's structure and ground state.", "A partly filled 5f shell has several states in r²SCAN, and a calculation can end in one that is up to 0.1 eV per atom above the lowest, with another gap and another ranking of the magnetic orders.", "r²SCAN can give a metal moments that are too large, or that the real one lacks, and can choose the wrong order."], "caution": "Some of these results are doubtful; see the notes after them.", "values": {"band_gap_eV": 2.32, "gap_type": "indirect", "valence_top_at": "X", "conduction_bottom_at": "Z", "least_direct_gap_eV": 2.36, "least_direct_gap_at": "X", "band_gap_with_spin_orbit_eV": null}, "structure": {"cell": {"a": 6.246, "c": 4.308}, "sites": [["Rb", "2e", 0, 0.5, 0.5], ["Pu", "1a", 0, 0, 0], ["O", "1b", 0, 0, 0.5], ["O", "4j", 0.2109, 0.2109, 0]], "relaxed_in": "r²SCAN", "starting_structure": "a calculated one from the Alexandria database"}, "ground_state": {"method": "r²SCAN", "program": "dft", "energy_above_hull_meV_per_atom": 84, "band_gap_eV": 0.0, "band_gap_with_spin_orbit_eV": 0.0, "magnetic_order": "ferromagnetic", "kind_of_order_is_decided_in_this_method": false}, "notes_on_the_results": {"notes": ["Both edges belong to the minority spin.", "The moments change markedly in HSE06: one on Pu is 0.00 μB, against 1.08 μB in r²SCAN.", "The structure was relaxed as a metal's, since r²SCAN leaves it no gap.", "The remaining notes are on the crystal's structure and ground state.", "The ground state's moments on plutonium are the spins alone, without the orbital moments that spin–orbit coupling brings. The real moments on plutonium, and their order, may be quite different, or they may vanish.", "The magnetic order is undecided, since the lowest states are too close to rank with confidence.", "r²SCAN puts the filled 5f levels of plutonium too high and the empty ones too low, which can close a gap, and then makes its magnetic order unreliable. Such salts are usually insulators, so the real crystal may well have a gap."]}, "run_times": {"this_property": ["HSE06 single point with band energies, 2 runs (8 atoms, 108 k-points, bands at 7 k-points, spin-polarised): 3.1 to 5.2 min each on 16 vCPUs (Intel Xeon).", "PBEsol+U single point, 6 runs (8 atoms, 16 k-points, spin-polarised): 8 to 17 s each on 4 vCPUs (Intel Xeon), summing to 79 s.", "PBEsol+U search for the lowest filling of the orbitals (8 atoms, 16 k-points, spin-polarised, light settings): 1.8 min on 4 vCPUs (Intel Xeon).", "Together these used 2.4 vCPU-hours."]}}